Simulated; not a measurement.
{"formula": "KNiF3", "space_group": "Pm-3m", "property": "the elastic constants, and the bulk, shear and Young's moduli, in HSE06+D3", "method": {"name": "small strains in HSE06, starting from the crystal as relaxed in HSE06+D3", "program": "dft", "run_in": "HSE06+D3", "as_run": ["The DFT code strained the relaxed crystal in HSE06+D3. Its stresses aren't corrected for its coarse k-mesh, since we make no such correction for a magnetic insulator."], "in_general": "The crystal is relaxed in HSE06, with D3 dispersion if its ground state is in HSE06+D3 or has layers, chains or molecules, and strained slightly along each independent direction, in its magnetic order. Each cell's atoms are relaxed on a coarse k-mesh, and r²SCAN's change of stress on a fine one corrects for that, except in magnetic, correlated or nearly gapless insulators. The moduli are Hill's means at 0 K. The DFT code relaxes the crystal and each strained cell's atoms, and gives the stresses. Our own scripts combine them and fit the constants."}, "notes": ["The DFT code strained the relaxed crystal in HSE06+D3. Its stresses aren't corrected for its coarse k-mesh, since we make no such correction for a magnetic insulator."], "values": {"bulk_modulus_in_HSE06+D3_in_GPa": 88, "shear_modulus_in_HSE06+D3_in_GPa": 47, "Young's_modulus_in_HSE06+D3_in_GPa": 119}, "structure": {"cell": {"a": 3.993}, "sites": [["K", "1a", 0, 0, 0], ["Ni", "1b", 0.5, 0.5, 0.5], ["F", "3c", 0, 0.5, 0.5]], "relaxed_in": "HSE06+D3", "starting_structure": "a measured one from the Crystallography Open Database"}, "notes_on_the_results": {"notes": ["Elastic constants in GPa (atoms relaxed under strains of about 1%): C₁₁ = 168, C₁₂ = 47.1, C₄₄ = 39.1.", "A polycrystal, by Hill's mean: bulk modulus 87.5 GPa, shear modulus 46.7 GPa, Young's modulus 119 GPa, Poisson's ratio 0.27."]}, "run_times": {"this_calculation": ["HSE06+D3 relaxation in a fixed cell for the elastic constants, 3 runs (10 atoms, 3×3×3 k-mesh, spin-polarised, 1 step): 12 to 16 s each on 16 vCPUs (Intel Xeon), summing to 41 s."]}}